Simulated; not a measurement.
{"formula": "ZnV2O4", "space_group": "I4_1/a", "property": "relaxed structure and formation energy", "method": {"name": "r²SCAN+U (U = 1 eV on V)", "program": "dft", "known_error": "On oxides and halides with a U in our tests, it missed measured formation enthalpies by 0.03 eV per atom and volumes by 1% on average. Its competing phases and elements may have used one too. Put on one zero, their energies agreed within 0.13 meV per atom in nine of ten, but about one magnetic run in fifty ended in another state."}, "notes": ["A learned potential took the relaxation's first steps, and DFT finished it. No distortion of lower symmetry was looked for, except any that an order of spins or orbitals brings, so the crystal may be unstable against one.", "The hull is built from a list of measured and predicted phases of these elements, in the same method. Most of those were relaxed by a learned potential and then loosely by DFT, which in a few left the potential's cell as it was.", "The energies of the metals with a U, and of O₂, F₂ and Cl₂, each have a shift that is fitted to measured formation enthalpies.", "The formation energy is relative to hcp Zn, V's fitted energy and O₂'s fitted energy.", "Its gap is called direct or indirect in the zone of the magnetic cell, which is twice as large as the crystal's primitive cell and folds its bands.", "In our tests on oxides, the gap in r²SCAN with a U missed measured ones by 0.5 eV on average, and was about as often too wide as too narrow.", "r²SCAN+U can choose the wrong magnetic order, or give one to a crystal that really has none.", "With a U, an order of the d orbitals can distort a crystal far more than it really does."], "caution": "Some of these results are doubtful; see the notes after them.", "values": {"formation_energy_eV_per_atom": -2.34, "energy_above_hull_meV_per_atom": 0, "band_gap_eV": 1.39, "gap_is_direct": false, "least_direct_gap_eV": 1.51, "density_g_per_cm3": 5.16, "volume_Å3_per_atom": 10.63, "magnetic_order": "antiferromagnetic", "kind_of_order_is_decided_in_this_method": true, "net_moment_μB_per_formula_unit": 0.0, "dimensions_of_bonding": 3, "is_polar": false, "nearest_neighbours_Å": {"Zn–O": 1.97, "V–O": 2.0}, "neighbours": {"Zn": "4 O at 1.97 Å [ZnO₄ tetrahedron]", "V": "6 O (4 at 2.00 and 2 at 2.07 Å) [VO₆ octahedron, angles 84 to 96°]", "O": "1 Zn at 1.97 Å and 3 V (2 at 2.00 and 1 at 2.07 Å)"}, "shortest_distances_of_other_pairs_Å": {"V–V": 2.97, "Zn–V": 3.46, "Zn–Zn": 3.64}, "lowest_mixture_of_other_formulas": [{"formula": "Zn3V9O16", "space_group": "C2", "share_of_atoms": 0.667, "formation_energy_eV_per_atom": -2.354, "structure_is_by_analogy": true}, {"formula": "V3O5", "space_group": "P-1", "share_of_atoms": 0.191, "formation_energy_eV_per_atom": -2.519, "structure_is_from": "the Materials Project"}, {"formula": "ZnO", "space_group": "P6_3mc", "share_of_atoms": 0.143, "formation_energy_eV_per_atom": -1.71, "structure_is_from": "the Materials Project"}], "energy_above_that_mixture_meV_per_atom": -47}, "measured": ["Measured at an unlisted temperature, in space group Fd-3m: a = 8.409 Å (Reuter et al., Zeitschrift für anorganische und allgemeine Chemie, 1969; COD 9012331). The relaxed volume is 0.1% larger. The relaxed crystal is less symmetric than the measured one: its cell's shape differs by strains of up to 0.9%, and its atoms are displaced by up to 0.05 Å.", "The measured magnetic order is antiferromagnetic, in the slightly tetragonal phase below 51 K, at 1.8 K, by neutron diffraction, on a powder (Reehuis et al., The European Physical Journal B, 2003).", "The measured ordered moment of its V atoms is 0.65 μB, in the slightly tetragonal phase below 51 K, at 1.8 K, by neutron diffraction, on a powder (Reehuis et al., The European Physical Journal B, 2003).", "The measured Néel temperature is 40 ± 2 K, in the slightly tetragonal phase below 51 K, by magnetic susceptibility, on a polycrystal (Reehuis et al., The European Physical Journal B, 2003).", "A real order can be non-collinear, or repeat over a longer distance than any of the few arrangements that are calculated.", "An ordered moment that is measured by neutrons includes the orbital part, and in an antiferromagnet is lowered by zero-point fluctuations of the spins, while a calculated one is the spin within a sphere.", "Measured on ZnV2O4 (Fd-3m): density 5100 kg/m³.", "Measured on ZnV2O4 (spinel, Fd-3m): density 5.17 g/cm³ (X-ray density).", "Measured on ZnV2O4 (spinel, Fd-3m): density 5.16 g/cm³ (X-ray density).", "Measured on V2ZnO4 (Fd-3m): volume 10.62 Å³/atom (diffraction)."], "structure": {"origin_choice": 2, "cell": {"a": 5.976, "c": 8.332}, "sites": [["Zn", "4a", 0, 0.25, 0.125], ["V", "8d", 0, 0, 0.5], ["O", "16f", 0.0077, 0.0194, 0.7397]], "relaxed_in": "r²SCAN+U (U = 1 eV on V)", "before_relaxation": {"source": "a measured one from the Crystallography Open Database", "space_group": "Fd-3m", "origin_choice": 2, "cell": {"a": 8.409}, "sites": [["Zn", "8a", 0.125, 0.125, 0.125], ["V", "16d", 0.5, 0.5, 0.5], ["O", "32e", 0.26, 0.26, 0.26]]}}, "notes_on_the_results": {"notes": ["The crystal's relaxation began in space group Fd-3m with 14 atoms in the primitive cell, and didn't keep that symmetry.", "Through its 4 O, Zn shares corners with 12 V. Through its 6 O, V shares edges with 6 V, and corners with 6 Zn.", "Another structure of this formula, one from the Materials Project in space group P1, lies 26 meV per atom above the crystal.", "Occupations of the d shells' natural orbitals, out of 1 for each spin, with U = 1 eV on V: V, majority 0.98, 0.95, 0.27, 0.23, 0.16 and minority 0.23, 0.21, 0.11, 0.08 × 2.", "The electrons with a U may settle in several states, and this is the lowest that a search found in this cell. The orbitals with a U have less symmetry than the starting structure, and the atoms were free to follow."]}, "run_times": {"relaxation_and_ground_state": ["r²SCAN+U single point (14 atoms, 4×4×4 k-mesh, spin-polarised): 6 s on 4 vCPUs (AMD EPYC 9R45).", "r²SCAN+U search for the lowest filling of the orbitals, 3 runs (spin-polarised, light settings): from 15 s (28 atoms, 8 k-points) to 2.3 min (14 atoms, 16 k-points) on 4 vCPUs (Intel Xeon), summing to 4.6 min.", "r²SCAN+U single point, 15 runs: from 5 s (14 atoms, 4×4×4 k-mesh, light settings) to 64 s (14 atoms, 4×4×4 k-mesh, spin-polarised) on 4 vCPUs, summing to 6.3 min.", "r²SCAN+U single point (28 atoms, 32 k-points, spin-polarised, light settings): 12 s on 16 vCPUs (AMD EPYC).", "r²SCAN+U relaxation, 3 runs (14 atoms, 5×5×5 k-mesh, spin-polarised): from 17 s (3 steps) to 49 s (10 steps) on 4 vCPUs (Intel Xeon), summing to 1.8 min.", "r²SCAN+U relaxation, 2 runs (spin-polarised, 2 steps): 4 s (14 atoms, 288 k-points) and 4 s (28 atoms, 150 k-points) on one H100 GPU.", "r²SCAN+U relaxation (28 atoms, 36 k-points, spin-polarised, 9 steps): 30 s on 16 vCPUs (Intel Xeon).", "r²SCAN+U single point with band energies, 3 runs (28 atoms, 150 k-points, spin-polarised): from 41 s (bands at 10 k-points) to 87 s (bands at 54 k-points) on 4 vCPUs (AMD EPYC 9R45), summing to 2.9 min.", "Together these used 74 vCPU-minutes and 8 s of an H100."]}}